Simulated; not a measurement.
{"formula": "SrIn2PaCl8", "space_group": "Pmmm", "property": "altermagnetism and spin splitting", "method": {"name": "r²SCAN+rVV10", "program": "dft", "known_error": "Its classing of a given order agreed with a second analysis for all 137 antiferromagnets in our tests, so it is as sure as the calculated order and structure."}, "notes": ["The values leave out spin–orbit coupling.", "The remaining notes are on the crystal's structure and ground state.", "Few compounds of Pa have been made, so a missing competing phase is likelier than usual.", "A partly filled 5f shell has several states in r²SCAN, and a calculation can end in one that is up to 0.1 eV per atom above the lowest, with another gap and another ranking of the magnetic orders. An order of the 5f electrons can distort a crystal far more here than it really does: in our tests it strained a cubic one by 3.5%.", "The moments on protactinium are the spins alone, without the orbital moment, which opposes the spin and is usually as large or larger. The real moments on protactinium, and their order, may be quite different, or they may vanish.", "r²SCAN puts the filled 5f levels of protactinium too high and the empty ones too low, so the real gap may be much wider than r²SCAN's, as it was by 1.5 to 2 eV in our tests of three dioxides.", "With spin–orbit coupling a gap in r²SCAN+rVV10 is usually too narrow, so it needn't be nearer the real one than the gap without.", "r²SCAN+rVV10 can choose the wrong magnetic order, or give one to a crystal that really has none."], "caution": "The crystal's structure or ground state is in some doubt; see the notes after the results.", "values": {"is_altermagnet": false, "largest_spin_moment_within_a_sphere_μB": 0.93}, "structure": {"cell": {"a": 4.846, "b": 7.435, "c": 9.627}, "sites": [["Sr", "1a", 0, 0, 0], ["In", "2t", 0.5, 0.5, 0.2405], ["Pa", "1c", 0, 0, 0.5], ["Cl", "2o", 0.5, 0.2361, 0], ["Cl", "2p", 0.5, 0.2067, 0.5], ["Cl", "4u", 0, 0.2204, 0.2723]], "relaxed_in": "r²SCAN+rVV10", "starting_structure": "a calculated one from the Alexandria database"}, "ground_state": {"method": "r²SCAN+rVV10", "program": "dft", "energy_above_hull_meV_per_atom": 53, "magnetic_order": "antiferromagnetic"}, "notes_on_the_results": {"notes": ["In the calculated order, spins are opposed in all of the Pa–Pa pairs at 4.85 Å. The real crystal's pattern can be another.", "It isn't an altermagnet, since a translation takes one spin's atoms to the other's, which makes the two spins' bands the same at every k-point. None of the orders that were searched is one.", "The remaining notes are on the crystal's structure and ground state.", "The crystal's relaxation began in space group P2/m with 12 atoms in the primitive cell, and ended within 0.03 Å of the higher symmetry of space group Pmmm.", "The crystal's strongest bonds, judged by their lengths, formed layers before its relaxation, and now form a three-dimensional network."]}}